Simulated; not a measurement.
{"material": "VB on InGaAs₂(001)", "family": "metallic compounds on III–V and II–VI semiconductors", "design": {"semiconductor": "InGaAs2", "face": "(001)", "contact": "VB"}, "name": "VB on InGaAs₂(001)", "semiconductor": "InGaAs2", "semiconductor_face": "(001)", "contact": "VB", "contact_structure": "relaxed from COD 2107291", "contact_space_group": "Cmcm", "spin": "none, so any magnetic order is left out", "terminating_element": null, "segregated_element": null, "method": "Periodic cells of alternating semiconductor and contact, each with two interfaces and its own orientation of the contact, which takes the strain. The learned potential PET-MAD chose each cell's endings and arrangement. Our DFT code then relaxed all but the semiconductor's middle in r²SCAN (PAW, 480 eV). A barrier joins r²SCAN's Fermi level to the bulk's HSE06 band edges through the electrostatic potential in that middle, with spin–orbit coupling in the valence edge. It and the interface energy are means of the cell's two interfaces. The interface energy is against the bulk semiconductor and the strained contact, whose strain energy is the learned potential's, at the chemical potentials given, which are in the middle of any range that is left free, and against the pure element for any added atoms. That with no reservoir has each cell at the potentials that favour it least, of those that the two crystals allow with the difference between the two mixed elements held as given. A relaxation has settled once its forces are under 0.12 eV/Å and the next step promises under 0.03 eV, or once they are under 0.35 eV/Å and two steps have gained under 0.03 eV.", "check_against_measurements": {"summary": "This method failed its comparison with measurements on such contacts. Against 47 published barriers of cleanly laid contacts on III–V crystals, nearly all pure metals and two on an antimony-covered face, it was 0.30 eV off (root mean square), and 0.19 eV too low on average. The difference between two contacts on one crystal was 0.22 eV off, which is worse than the 0.17 eV of predicting none, though the difference between two semiconductors under one metal did beat that. These compounds, the ordered alloys and interface energies are unchecked. So these values are this method's, and aren't known to be a real contact's.", "properties": {}}, "notes": ["arsenic's chemical potential is against its layers as r²SCAN relaxed them, which lie much further apart than in grey arsenic", "every interface is clean and at 0 K; the search lets the outer 3 to 4 Å of each crystal mix, which for a reactive metal can take up most or all of the contact, as that may be only 11 Å thick", "the search is short and can miss the lowest arrangement, and the barriers have no image lowering or band bending", "the k-mesh is shifted to leave out the zone's centre, so states at a band's very edge aren't sampled; a negative barrier means that the Fermi level lies in the band, and its size is rough", "VASP supplied the band edges' small steps from the k-mesh to the true extrema, and the spin–orbit shift", "the two mixed elements' chemical potentials differ as the energies of formation of InAs and GaAs do, or as nearly as the contact allows", "InGaAs₂ is an ordered crystal, which stands for the alloy with equal parts"], "caution": "Some of these results are doubtful; see the notes after them.", "electron_barrier_eV": 0.01, "hole_barrier_eV": 0.51, "hse06_band_gap_eV": 0.52, "interface_energy_J_per_m2": 2.04, "interface_energy_with_no_reservoir_J_per_m2": 2.57, "values_are": "means over the cells", "cells_without_a_result": 0, "barrier_standard_error_eV": 0.16, "barrier_standard_error_is": "from these cells' scatter", "chemical_potentials_against_the_elements_eV": {"In": -0.36, "Ga": -0.49, "As": -0.36, "V": -0.92, "B": -0.92}, "cells": [{"contact_face": "(010)", "contact_strains_percent": [-0.7, -3.1], "area_angstrom2": 69.0, "formula": "As36B64Ga16In16V64", "electron_barrier_eV": -0.32, "hole_barrier_eV": 0.83, "interface_energy_J_per_m2": 1.99, "k_mesh": [4, 4, 1], "largest_force_eV_per_angstrom": 0.053, "relaxation_settled": true, "thickest_mixed_layer_angstrom": 0.0, "contact_atoms": 128, "contact_atoms_over_3.6_angstrom_from_the_semiconductors": 104, "structure_from_the_learned_potential": {"lattice_angstrom": [[8.308, 0.0, 0.0], [0.0, 8.308, 0.0], [-2.063, -4.168, 41.614]], "species": ["V", "V", "V", "V", "V", "V", "V", "V", "B", "B", "B", "B", "B", "B", "B", "B", "B", "B", "B", "B", "B", "B", "B", "B", "V", "V", "V", "V", "V", "V", "V", "V", "As", "As", "As", "As", "In", "In", "In", "In", "As", "As", "As", "As", "Ga", "Ga", "Ga", "Ga", "As", "As", "As", "As", "In", "In", "In", "In", "As", "As", "As", "As", "Ga", "Ga", "Ga", "Ga", "As", "As", "As", "As", "In", "In", "In", "In", "As", "As", "As", "As", "Ga", "Ga", "Ga", "Ga", "As", "As", "As", "As", "In", "In", "In", "In", "As", "As", "As", "As", "Ga", "Ga", "Ga", "Ga", "As", "As", "As", "As", "V", "V", "V", "V", "V", "V", "V", "V", "B", "B", "B", "B", "B", "B", "B", "B", "B", "B", "B", "B", "B", "B", "B", "B", "V", "V", "V", "V", "V", "V", "V", "V", "V", "V", "V", "V", "V", "V", "V", "V", "B", "B", "B", "B", "B", "B", "B", "B", "B", "B", "B", "B", "B", "B", "B", "B", "V", "V", "V", "V", "V", "V", "V", "V", "V", "V", "V", "V", "V", "V", "V", "V", "B", "B", "B", "B", "B", "B", "B", "B", "B", "B", "B", "B", "B", "B", "B", "B", "V", "V", "V", "V", "V", "V", "V", "V"], "cartesian_positions_angstrom": [[7.259, 1.042, -15.992], [3.105, 1.042, -15.992], [3.105, 5.196, -15.992], [1.024, 7.269, -15.992], [7.259, 5.196, -15.992], [5.178, 7.269, -15.992], [1.024, 3.115, -15.992], [5.178, 3.115, -15.992], [1.02, 5.2, -15.278], [5.174, 1.046, -15.278], [1.02, 1.046, -15.278], [5.174, 5.2, -15.278], [7.264, 7.265, -15.278], [3.109, 7.265, -15.278], [3.109, 3.11, -15.278], [7.264, 3.11, -15.278], [6.219, 8.309, -14.387], [2.065, 8.309, -14.387], [2.065, 4.155, -14.387], [6.219, 4.155, -14.387], [8.297, 6.233, -14.281], [4.143, 6.233, -14.281], [4.143, 2.079, -14.281], [8.297, 2.079, -14.281], [8.298, 4.155, -13.597], [4.143, 4.155, -13.597], [8.297, 8.309, -13.597], [4.143, 8.309, -13.597], [2.066, 6.229, -13.583], [6.221, 6.229, -13.582], [6.221, 2.075, -13.582], [2.066, 2.075, -13.582], [6.216, 4.154, -12.007], [2.062, 4.154, -12.007], [2.062, 8.308, -12.007], [6.216, 8.308, -12.007], [6.241, 6.229, -10.241], [2.087, 2.075, -10.241], [2.087, 6.229, -10.241], [6.241, 2.075, -10.241], [8.316, 6.238, -8.679], [4.162, 2.084, -8.679], [4.162, 6.238, -8.679], [8.316, 2.084, -8.679], [0.003, 0.008, -7.288], [8.312, 4.162, -7.288], [4.158, 0.008, -7.288], [4.158, 4.162, -7.288], [6.235, 8.309, -5.94], [6.235, 4.154, -5.94], [2.081, 0.0, -5.94], [2.081, 4.154, -5.94], [6.231, 6.231, -4.323], [6.231, 2.077, -4.323], [2.077, 6.231, -4.323], [2.077, 2.077, -4.323], [0.0, 6.231, -2.726], [8.308, 2.077, -2.726], [4.154, 6.231, -2.726], [4.154, 2.077, -2.726], [0.0, 0.0, -1.363], [8.308, 4.154, -1.363], [4.154, 0.0, -1.363], [4.154, 4.154, -1.363], [6.231, 8.308, 0.0], [6.231, 4.154, 0.0], [2.077, 0.0, 0.0], [2.077, 4.154, 0.0], [6.231, 6.231, 1.597], [6.231, 2.077, 1.597], [2.077, 6.231, 1.597], [2.077, 2.077, 1.597], [0.0, 6.231, 3.195], [8.308, 2.077, 3.195], [4.154, 6.231, 3.195], [4.154, 2.077, 3.195], [0.0, 0.0, 4.557], [8.308, 4.154, 4.557], [4.154, 0.0, 4.557], [4.154, 4.154, 4.557], [6.232, 8.304, 5.942], [6.232, 4.149, 5.942], [2.078, -0.005, 5.942], [2.078, 4.149, 5.942], [2.075, 6.227, 7.518], [6.23, 6.227, 7.518], [6.23, 2.073, 7.518], [2.075, 2.073, 7.518], [-0.001, 2.065, 9.138], [4.153, 2.065, 9.138], [-0.001, 6.22, 9.138], [4.153, 6.22, 9.138], [4.156, 4.143, 10.451], [4.156, 8.297, 10.451], [0.002, 8.297, 10.451], [0.002, 4.143, 10.451], [2.079, 4.139, 11.956], [6.233, 8.293, 11.956], [6.233, 4.139, 11.956], [2.079, 8.293, 11.956], [0.005, 8.295, 13.494], [0.005, 4.141, 13.494], [4.159, 8.295, 13.494], [4.159, 4.141, 13.494], [6.235, 6.217, 13.521], [6.235, 2.062, 13.521], [2.081, 2.063, 13.521], [2.081, 6.217, 13.521], [0.004, 2.064, 14.198], [0.004, 6.218, 14.198], [4.158, 2.064, 14.198], [4.158, 6.218, 14.198], [2.081, 8.296, 14.309], [6.235, 4.142, 14.309], [6.235, 8.296, 14.309], [2.081, 4.141, 14.309], [7.281, 3.097, 15.196], [3.127, 7.251, 15.196], [7.281, 7.251, 15.196], [1.035, 1.033, 15.196], [3.127, 3.097, 15.196], [1.035, 5.187, 15.197], [5.189, 1.033, 15.197], [5.189, 5.187, 15.197], [1.04, 7.255, 15.912], [1.04, 3.101, 15.912], [5.194, 3.101, 15.912], [5.194, 7.255, 15.912], [7.276, 5.182, 15.913], [3.121, 1.028, 15.913], [7.276, 1.028, 15.913], [3.121, 5.182, 15.913], [3.118, 3.103, 17.554], [1.042, 1.026, 17.555], [3.118, 7.257, 17.554], [1.042, 5.18, 17.555], [7.272, 3.103, 17.554], [5.196, 1.026, 17.555], [7.272, 7.257, 17.554], [5.196, 5.18, 17.555], [1.042, 3.103, 18.251], [7.272, 1.025, 18.251], [1.042, 7.257, 18.251], [7.272, 5.18, 18.251], [5.196, 3.103, 18.251], [3.118, 1.025, 18.251], [5.196, 7.257, 18.251], [3.118, 5.18, 18.251], [2.08, 2.064, 19.25], [0.003, 8.296, 19.25], [2.08, 6.219, 19.25], [0.003, 4.142, 19.25], [6.234, 2.064, 19.25], [4.157, 8.296, 19.25], [6.234, 6.219, 19.25], [4.157, 4.142, 19.25], [0.003, 2.064, 19.946], [6.234, 8.296, 19.946], [0.003, 6.219, 19.946], [6.234, 4.142, 19.946], [4.157, 2.064, 19.946], [2.08, 8.296, 19.946], [4.157, 6.219, 19.946], [2.08, 4.142, 19.946], [2.079, 2.064, 21.588], [0.002, 8.296, 21.587], [2.079, 6.219, 21.588], [0.002, 4.142, 21.587], [6.233, 2.064, 21.588], [4.156, 8.296, 21.587], [6.233, 6.219, 21.588], [4.156, 4.142, 21.587], [0.002, 2.064, 22.284], [6.233, 8.295, 22.284], [0.002, 6.218, 22.284], [6.233, 4.141, 22.284], [4.156, 2.064, 22.284], [2.079, 8.295, 22.284], [4.156, 6.218, 22.284], [2.079, 4.141, 22.284], [1.04, 1.026, 23.283], [7.272, 7.258, 23.283], [1.04, 5.18, 23.283], [7.272, 3.103, 23.283], [5.194, 1.026, 23.283], [3.118, 7.258, 23.283], [5.194, 5.18, 23.283], [3.118, 3.103, 23.283], [7.272, 1.026, 23.979], [5.194, 7.257, 23.979], [7.272, 5.18, 23.979], [5.194, 3.103, 23.979], [3.117, 1.026, 23.979], [1.04, 7.257, 23.979], [3.117, 5.18, 23.979], [1.04, 3.103, 23.979]]}, "structure_relaxed_in_r2scan": {"lattice_angstrom": [[8.308, 0.0, 0.0], [0.0, 8.308, 0.0], [-2.063, -4.167, 41.666]], "species": ["V", "V", "V", "V", "V", "V", "V", "V", "B", "B", "B", "B", "B", "B", "B", "B", "B", "B", "B", "B", "B", "B", "B", "B", "V", "V", "V", "V", "V", "V", "V", "V", "As", "As", "As", "As", "In", "In", "In", "In", "As", "As", "As", "As", "Ga", "Ga", "Ga", "Ga", "As", "As", "As", "As", "In", "In", "In", "In", "As", "As", "As", "As", "Ga", "Ga", "Ga", "Ga", "As", "As", "As", "As", "In", "In", "In", "In", "As", "As", "As", "As", "Ga", "Ga", "Ga", "Ga", "As", "As", "As", "As", "In", "In", "In", "In", "As", "As", "As", "As", "Ga", "Ga", "Ga", "Ga", "As", "As", "As", "As", "V", "V", "V", "V", "V", "V", "V", "V", "B", "B", "B", "B", "B", "B", "B", "B", "B", "B", "B", "B", "B", "B", "B", "B", "V", "V", "V", "V", "V", "V", "V", "V", "V", "V", "V", "V", "V", "V", "V", "V", "B", "B", "B", "B", "B", "B", "B", "B", "B", "B", "B", "B", "B", "B", "B", "B", "V", "V", "V", "V", "V", "V", "V", "V", "V", "V", "V", "V", "V", "V", "V", "V", "B", "B", "B", "B", "B", "B", "B", "B", "B", "B", "B", "B", "B", "B", "B", "B", "V", "V", "V", "V", "V", "V", "V", "V"], "cartesian_positions_angstrom": [[7.26, 1.04, -16.03], [3.106, 1.04, -16.03], [3.106, 5.195, -16.03], [1.026, 7.27, -16.03], [7.26, 5.195, -16.03], [5.18, 7.27, -16.03], [1.026, 3.115, -16.03], [5.18, 3.115, -16.03], [1.018, 5.202, -15.308], [5.172, 1.048, -15.308], [1.018, 1.048, -15.308], [5.172, 5.202, -15.308], [7.268, 7.262, -15.308], [3.114, 7.262, -15.308], [3.114, 3.107, -15.308], [7.268, 3.107, -15.308], [6.22, 8.309, -14.43], [2.066, 8.309, -14.43], [2.066, 4.155, -14.43], [6.22, 4.155, -14.43], [8.297, 6.232, -14.317], [4.143, 6.232, -14.317], [4.143, 2.078, -14.317], [8.297, 2.078, -14.317], [8.298, 4.155, -13.617], [4.144, 4.155, -13.617], [8.298, 8.309, -13.617], [4.144, 8.309, -13.617], [2.065, 6.232, -13.615], [6.22, 6.232, -13.615], [6.22, 2.077, -13.615], [2.065, 2.077, -13.615], [6.221, 4.155, -12.022], [2.067, 4.155, -12.022], [2.067, 8.309, -12.022], [6.221, 8.309, -12.022], [6.235, 6.231, -10.238], [2.081, 2.077, -10.238], [2.081, 6.231, -10.238], [6.235, 2.077, -10.238], [8.311, 6.235, -8.637], [4.157, 2.08, -8.637], [4.157, 6.235, -8.637], [8.311, 2.08, -8.637], [0.002, 0.003, -7.278], [8.31, 4.158, -7.278], [4.156, 0.003, -7.278], [4.156, 4.158, -7.278], [6.233, 8.309, -5.914], [6.233, 4.155, -5.914], [2.079, 0.0, -5.914], [2.079, 4.154, -5.914], [6.231, 6.231, -4.323], [6.231, 2.077, -4.323], [2.077, 6.231, -4.323], [2.077, 2.077, -4.323], [0.0, 6.231, -2.726], [8.308, 2.077, -2.726], [4.154, 6.231, -2.726], [4.154, 2.077, -2.726], [0.0, 0.0, -1.363], [8.308, 4.154, -1.363], [4.154, 0.0, -1.363], [4.154, 4.154, -1.363], [6.231, 8.308, 0.0], [6.231, 4.154, 0.0], [2.077, 0.0, 0.0], [2.077, 4.154, 0.0], [6.231, 6.231, 1.597], [6.231, 2.077, 1.597], [2.077, 6.231, 1.597], [2.077, 2.077, 1.597], [0.0, 6.231, 3.195], [8.308, 2.077, 3.195], [4.154, 6.231, 3.195], [4.154, 2.077, 3.195], [0.0, 0.0, 4.557], [8.308, 4.154, 4.557], [4.154, 0.0, 4.557], [4.154, 4.154, 4.557], [6.231, 8.305, 5.914], [6.231, 4.151, 5.914], [2.077, -0.004, 5.914], [2.077, 4.151, 5.914], [2.076, 6.227, 7.515], [6.23, 6.227, 7.515], [6.23, 2.073, 7.515], [2.076, 2.073, 7.515], [-0.001, 2.069, 9.102], [4.153, 2.069, 9.101], [-0.001, 6.223, 9.101], [4.154, 6.223, 9.101], [4.156, 4.145, 10.428], [4.156, 8.299, 10.428], [0.002, 8.299, 10.428], [0.002, 4.145, 10.428], [2.078, 4.142, 11.909], [6.232, 8.296, 11.909], [6.232, 4.142, 11.909], [2.078, 8.296, 11.909], [0.003, 8.296, 13.519], [0.003, 4.142, 13.519], [4.157, 8.296, 13.519], [4.157, 4.142, 13.519], [6.235, 6.219, 13.516], [6.235, 2.065, 13.516], [2.081, 2.065, 13.516], [2.081, 6.219, 13.516], [0.003, 2.065, 14.214], [0.003, 6.219, 14.214], [4.158, 2.065, 14.214], [4.158, 6.219, 14.214], [2.08, 8.296, 14.327], [6.234, 4.142, 14.327], [6.234, 8.296, 14.327], [2.08, 4.142, 14.327], [7.282, 3.095, 15.204], [3.127, 7.249, 15.204], [7.282, 7.249, 15.204], [1.033, 1.035, 15.204], [3.127, 3.095, 15.204], [1.033, 5.189, 15.204], [5.187, 1.035, 15.204], [5.187, 5.189, 15.204], [1.042, 7.258, 15.926], [1.042, 3.104, 15.926], [5.196, 3.104, 15.926], [5.196, 7.258, 15.926], [7.272, 5.18, 15.926], [3.118, 1.026, 15.926], [7.272, 1.026, 15.926], [3.118, 5.18, 15.926], [3.118, 3.102, 17.576], [1.042, 1.027, 17.576], [3.118, 7.257, 17.576], [1.042, 5.181, 17.576], [7.272, 3.102, 17.576], [5.196, 1.027, 17.576], [7.272, 7.257, 17.576], [5.196, 5.181, 17.576], [1.042, 3.103, 18.267], [7.271, 1.026, 18.267], [1.042, 7.258, 18.267], [7.271, 5.18, 18.267], [5.197, 3.103, 18.267], [3.117, 1.026, 18.267], [5.197, 7.258, 18.267], [3.117, 5.18, 18.267], [2.08, 2.065, 19.266], [0.003, 8.296, 19.263], [2.08, 6.219, 19.266], [0.003, 4.142, 19.263], [6.234, 2.065, 19.266], [4.157, 8.296, 19.263], [6.234, 6.219, 19.266], [4.157, 4.142, 19.263], [0.003, 2.065, 19.959], [6.234, 8.296, 19.963], [0.003, 6.219, 19.959], [6.234, 4.142, 19.963], [4.157, 2.065, 19.959], [2.08, 8.296, 19.963], [4.157, 6.219, 19.959], [2.08, 4.142, 19.963], [2.08, 2.065, 21.605], [0.002, 8.296, 21.596], [2.08, 6.219, 21.605], [0.002, 4.142, 21.596], [6.234, 2.065, 21.605], [4.157, 8.296, 21.596], [6.234, 6.219, 21.605], [4.157, 4.142, 21.596], [0.003, 2.065, 22.297], [6.234, 8.296, 22.296], [0.003, 6.219, 22.297], [6.234, 4.142, 22.296], [4.157, 2.065, 22.297], [2.08, 8.296, 22.296], [4.157, 6.219, 22.297], [2.08, 4.142, 22.296], [1.04, 1.025, 23.294], [7.274, 7.259, 23.294], [1.04, 5.179, 23.294], [7.274, 3.104, 23.294], [5.194, 1.025, 23.294], [3.12, 7.259, 23.294], [5.194, 5.179, 23.294], [3.12, 3.104, 23.294], [7.272, 1.026, 23.987], [5.196, 7.258, 23.987], [7.272, 5.18, 23.987], [5.196, 3.103, 23.987], [3.118, 1.026, 23.987], [1.042, 7.258, 23.987], [3.118, 5.18, 23.987], [1.042, 3.103, 23.987]]}}, {"contact_face": "(110)", "contact_strains_percent": [3.0, -0.7], "area_angstrom2": 51.8, "formula": "As28B32Ga13In12V40", "electron_barrier_eV": 0.21, "hole_barrier_eV": 0.31, "interface_energy_J_per_m2": 1.95, "k_mesh": [6, 4, 1], "largest_force_eV_per_angstrom": 0.034, "relaxation_settled": true, "thickest_mixed_layer_angstrom": 0.0, "contact_atoms": 72, "contact_atoms_over_3.6_angstrom_from_the_semiconductors": 48, "structure_from_the_learned_potential": {"lattice_angstrom": [[4.154, 4.154, 0.0], [-8.308, 4.154, 0.0], [6.018, -0.209, 39.097]], "species": ["V", "V", "V", "V", "B", "B", "B", "B", "B", "B", "B", "B", "V", "V", "V", "V", "V", "V", "V", "V", "As", "As", "As", "Ga", "In", "In", "In", "As", "As", "As", "Ga", "Ga", "Ga", "As", "As", "As", "In", "In", "In", "As", "As", "As", "Ga", "Ga", "Ga", "As", "As", "As", "In", "In", "In", "As", "As", "As", "Ga", "Ga", "Ga", "As", "As", "As", "In", "In", "In", "As", "As", "As", "Ga", "Ga", "Ga", "As", "As", "As", "As", "V", "V", "V", "V", "V", "V", "V", "V", "B", "B", "B", "B", "B", "B", "B", "B", "V", "V", "V", "V", "V", "V", "V", "V", "B", "B", "B", "B", "B", "B", "B", "B", "V", "V", "V", "V", "V", "V", "V", "V", "B", "B", "B", "B", "B", "B", "B", "B", "V", "V", "V", "V"], "cartesian_positions_angstrom": [[-2.74, 2.773, -16.301], [-3.778, 7.964, -16.295], [-0.659, 4.846, -16.29], [-5.857, 5.89, -16.287], [-2.248, 6.44, -15.491], [0.864, 3.316, -15.484], [-4.334, 4.368, -15.486], [-1.22, 1.249, -15.479], [1.236, 5.028, -15.119], [-6.032, 3.989, -15.119], [-3.953, 6.065, -15.116], [-0.844, 2.95, -15.107], [-2.428, 4.536, -14.389], [2.772, 3.504, -14.382], [-4.496, 2.473, -14.366], [0.664, 1.405, -14.359], [0.139, 4.066, -13.528], [-2.978, 7.176, -13.541], [-1.998, 2.016, -13.523], [-5.102, 5.132, -13.531], [-1.403, 5.553, -12.346], [1.633, 2.558, -12.337], [-3.549, 3.656, -12.326], [-0.433, 0.358, -12.17], [-2.09, 1.916, -10.476], [-2.139, 6.945, -10.161], [-6.25, 5.627, -9.939], [-4.122, 2.073, -8.754], [-0.119, 2.108, -8.651], [-4.118, 6.234, -8.605], [-4.061, 4.115, -7.299], [-0.056, 0.027, -7.257], [-0.006, 4.186, -7.316], [-6.208, 4.151, -5.959], [2.043, 4.153, -5.91], [-2.041, 4.157, -5.905], [-2.077, 6.231, -4.323], [2.077, 2.077, -4.323], [-2.077, 2.077, -4.323], [0.0, 6.231, -2.726], [-4.154, 6.231, -2.726], [0.0, 2.077, -2.726], [-4.154, 4.154, -1.363], [0.0, 0.0, -1.363], [0.0, 4.154, -1.363], [-6.231, 4.154, 0.0], [2.077, 4.154, 0.0], [-2.077, 4.154, 0.0], [-2.077, 6.231, 1.597], [2.077, 2.077, 1.597], [-2.077, 2.077, 1.597], [0.0, 6.231, 3.195], [-4.154, 6.231, 3.195], [0.0, 2.077, 3.195], [-4.154, 4.154, 4.557], [0.0, 0.0, 4.557], [0.0, 4.154, 4.557], [-6.242, 4.164, 5.908], [2.086, 4.087, 5.971], [-2.074, 4.143, 5.903], [-2.266, 6.229, 7.461], [-2.05, 2.063, 7.495], [-6.074, 6.145, 7.627], [-4.244, 2.237, 8.947], [0.027, 2.153, 9.124], [-4.09, 6.426, 9.309], [0.026, 4.357, 10.151], [-3.939, 4.216, 10.299], [-0.374, 1.673, 11.518], [-1.909, 3.766, 11.74], [1.577, 4.277, 12.058], [-3.158, 6.948, 12.358], [-5.319, 4.863, 12.35], [1.471, 2.261, 13.5], [-3.691, 3.282, 13.522], [-1.588, 5.427, 13.526], [3.582, 4.306, 13.518], [-1.149, 2.837, 14.283], [-4.278, 5.963, 14.373], [0.9, 4.944, 14.377], [-6.341, 3.877, 14.418], [-2.742, 4.441, 15.092], [0.36, 1.315, 15.113], [2.434, 3.388, 15.116], [-0.664, 6.522, 15.136], [-1.352, 0.957, 15.446], [0.719, 3.033, 15.446], [-4.436, 4.063, 15.488], [-2.373, 6.136, 15.493], [-0.85, 4.609, 16.281], [-2.914, 2.54, 16.287], [-6.045, 5.65, 16.287], [-3.97, 7.727, 16.292], [1.701, 4.137, 17.137], [-5.559, 3.097, 17.154], [-0.378, 2.061, 17.134], [-3.485, 5.175, 17.149], [0.12, 5.724, 17.954], [-7.157, 4.687, 17.957], [-1.958, 3.648, 17.954], [-5.08, 6.763, 17.956], [-1.588, 5.354, 18.315], [3.597, 4.319, 18.31], [-3.664, 3.276, 18.315], [1.52, 2.241, 18.31], [-3.179, 6.942, 19.117], [-2.138, 1.749, 19.118], [-5.256, 4.864, 19.117], [-0.062, 3.826, 19.117], [2.488, 3.352, 19.97], [-0.625, 6.467, 19.972], [0.411, 1.275, 19.971], [-2.702, 4.39, 19.973], [0.902, 4.94, 20.775], [-6.368, 3.9, 20.775], [-1.174, 2.862, 20.774], [-4.291, 5.977, 20.773], [-0.805, 4.569, 21.134], [-3.921, 7.685, 21.131], [-2.882, 2.491, 21.134], [-5.999, 5.607, 21.131], [-2.395, 6.157, 21.947], [-1.356, 0.966, 21.945], [-4.472, 4.08, 21.944], [0.724, 3.042, 21.946]]}, "structure_relaxed_in_r2scan": {"lattice_angstrom": [[4.154, 4.154, 0.0], [-8.308, 4.154, 0.0], [6.03, -0.206, 39.098]], "species": ["V", "V", "V", "V", "B", "B", "B", "B", "B", "B", "B", "B", "V", "V", "V", "V", "V", "V", "V", "V", "As", "As", "As", "Ga", "In", "In", "In", "As", "As", "As", "Ga", "Ga", "Ga", "As", "As", "As", "In", "In", "In", "As", "As", "As", "Ga", "Ga", "Ga", "As", "As", "As", "In", "In", "In", "As", "As", "As", "Ga", "Ga", "Ga", "As", "As", "As", "In", "In", "In", "As", "As", "As", "Ga", "Ga", "Ga", "As", "As", "As", "As", "V", "V", "V", "V", "V", "V", "V", "V", "B", "B", "B", "B", "B", "B", "B", "B", "V", "V", "V", "V", "V", "V", "V", "V", "B", "B", "B", "B", "B", "B", "B", "B", "V", "V", "V", "V", "V", "V", "V", "V", "B", "B", "B", "B", "B", "B", "B", "B", "V", "V", "V", "V"], "cartesian_positions_angstrom": [[-2.757, 2.779, -16.31], [-3.787, 7.967, -16.297], [-0.671, 4.848, -16.301], [-5.864, 5.888, -16.302], [-2.26, 6.446, -15.496], [0.848, 3.319, -15.503], [-4.351, 4.376, -15.502], [-1.237, 1.254, -15.476], [1.226, 5.031, -15.134], [-6.044, 3.99, -15.126], [-3.957, 6.071, -15.127], [-0.857, 2.951, -15.124], [-2.446, 4.54, -14.413], [2.752, 3.498, -14.434], [-4.509, 2.479, -14.387], [0.648, 1.411, -14.388], [0.16, 4.034, -13.536], [-2.964, 7.161, -13.509], [-2.047, 2.06, -13.519], [-5.109, 5.138, -13.552], [-1.356, 5.506, -12.351], [1.657, 2.532, -12.33], [-3.582, 3.668, -12.316], [-0.459, 0.34, -12.199], [-2.044, 1.851, -10.448], [-2.161, 7.008, -10.2], [-6.223, 5.633, -9.902], [-4.137, 2.067, -8.776], [-0.099, 2.112, -8.62], [-4.089, 6.239, -8.586], [-4.065, 4.105, -7.306], [-0.042, 0.022, -7.239], [-0.01, 4.206, -7.312], [-6.2, 4.153, -5.947], [2.04, 4.156, -5.91], [-2.044, 4.155, -5.906], [-2.077, 6.231, -4.323], [2.077, 2.077, -4.323], [-2.077, 2.077, -4.323], [0.0, 6.231, -2.726], [-4.154, 6.231, -2.726], [0.0, 2.077, -2.726], [-4.154, 4.154, -1.363], [0.0, 0.0, -1.363], [0.0, 4.154, -1.363], [-6.231, 4.154, 0.0], [2.077, 4.154, 0.0], [-2.077, 4.154, 0.0], [-2.077, 6.231, 1.597], [2.077, 2.077, 1.597], [-2.077, 2.077, 1.597], [0.0, 6.231, 3.195], [-4.154, 6.231, 3.195], [0.0, 2.077, 3.195], [-4.154, 4.154, 4.557], [0.0, 0.0, 4.557], [0.0, 4.154, 4.557], [-6.239, 4.161, 5.903], [2.088, 4.084, 5.957], [-2.073, 4.14, 5.899], [-2.258, 6.226, 7.463], [-2.038, 2.057, 7.484], [-6.07, 6.146, 7.617], [-4.229, 2.238, 8.94], [0.041, 2.141, 9.113], [-4.082, 6.436, 9.309], [0.038, 4.352, 10.145], [-3.892, 4.216, 10.308], [-0.335, 1.643, 11.514], [-1.876, 3.722, 11.756], [1.562, 4.299, 12.068], [-3.124, 6.981, 12.341], [-5.345, 4.846, 12.335], [1.487, 2.253, 13.508], [-3.689, 3.318, 13.524], [-1.62, 5.426, 13.532], [3.59, 4.296, 13.527], [-1.178, 2.87, 14.327], [-4.258, 5.96, 14.368], [0.892, 4.958, 14.384], [-6.334, 3.885, 14.438], [-2.743, 4.448, 15.122], [0.353, 1.325, 15.114], [2.435, 3.392, 15.122], [-0.669, 6.53, 15.139], [-1.348, 0.959, 15.442], [0.722, 3.035, 15.44], [-4.436, 4.068, 15.5], [-2.372, 6.144, 15.507], [-0.853, 4.62, 16.287], [-2.92, 2.549, 16.289], [-6.051, 5.657, 16.284], [-3.971, 7.733, 16.29], [1.702, 4.141, 17.134], [-5.554, 3.097, 17.164], [-0.374, 2.064, 17.131], [-3.482, 5.18, 17.157], [0.116, 5.733, 17.954], [-7.159, 4.695, 17.95], [-1.963, 3.658, 17.956], [-5.084, 6.772, 17.95], [-1.588, 5.361, 18.315], [3.598, 4.325, 18.303], [-3.664, 3.284, 18.315], [1.52, 2.247, 18.304], [-3.183, 6.95, 19.119], [-2.142, 1.759, 19.115], [-5.258, 4.872, 19.119], [-0.064, 3.834, 19.116], [2.486, 3.363, 19.959], [-0.624, 6.473, 19.967], [0.409, 1.286, 19.961], [-2.703, 4.397, 19.971], [0.9, 4.947, 20.77], [-6.371, 3.909, 20.771], [-1.176, 2.87, 20.772], [-4.296, 5.987, 20.773], [-0.803, 4.576, 21.131], [-3.922, 7.694, 21.128], [-2.881, 2.498, 21.13], [-6.001, 5.615, 21.127], [-2.407, 6.168, 21.939], [-1.359, 0.979, 21.932], [-4.48, 4.095, 21.933], [0.719, 3.053, 21.935]]}}, {"contact_face": "(010)", "contact_strains_percent": [-0.7, -3.1], "area_angstrom2": 86.3, "formula": "As43B80Ga19In20V80", "electron_barrier_eV": 0.13, "hole_barrier_eV": 0.39, "interface_energy_J_per_m2": 2.16, "rough_electron_barriers_at_the_semiconductors_upper_and_lower_faces_from_the_field_in_its_middle_eV": [0.41, -0.15], "depth_of_the_deepest_atom_whose_bonding_differs_from_the_bulks_angstrom": 4.4, "k_mesh": [4, 4, 1], "largest_force_eV_per_angstrom": 0.095, "relaxation_settled": true, "thickest_mixed_layer_angstrom": 0.0, "contact_atoms": 160, "contact_atoms_over_3.6_angstrom_from_the_semiconductors": 112, "structure_from_the_learned_potential": {"lattice_angstrom": [[4.154, 8.308, 0.0], [-8.308, 4.154, 0.0], [-3.111, 1.3, 39.75]], "species": ["V", "V", "V", "V", "V", "V", "V", "V", "V", "V", "B", "B", "B", "B", "B", "B", "B", "B", "B", "B", "B", "B", "B", "B", "B", "B", "B", "B", "B", "B", "V", "V", "V", "V", "V", "V", "V", "V", "V", "V", "As", "As", "As", "As", "As", "As", "As", "In", "In", "In", "In", "In", "As", "As", "As", "As", "As", "Ga", "Ga", "Ga", "Ga", "Ga", "As", "As", "As", "As", "As", "In", "In", "In", "In", "In", "As", "As", "As", "As", "As", "Ga", "Ga", "Ga", "Ga", "Ga", "As", "As", "As", "As", "As", "In", "In", "In", "In", "In", "As", "As", "As", "As", "As", "Ga", "Ga", "Ga", "Ga", "Ga", "As", "As", "As", "As", "As", "In", "In", "In", "In", "In", "Ga", "Ga", "Ga", "Ga", "As", "As", "As", "As", "As", "As", "V", "V", "V", "V", "V", "V", "V", "V", "V", "V", "B", "B", "B", "B", "B", "B", "B", "B", "B", "B", "B", "B", "B", "B", "B", "B", "B", "B", "B", "B", "V", "V", "V", "V", "V", "V", "V", "V", "V", "V", "V", "V", "V", "V", "V", "V", "V", "V", "V", "V", "B", "B", "B", "B", "B", "B", "B", "B", "B", "B", "B", "B", "B", "B", "B", "B", "B", "B", "B", "B", "V", "V", "V", "V", "V", "V", "V", "V", "V", "V", "V", "V", "V", "V", "V", "V", "V", "V", "V", "V", "B", "B", "B", "B", "B", "B", "B", "B", "B", "B", "B", "B", "B", "B", "B", "B", "B", "B", "B", "B", "V", "V", "V", "V", "V", "V", "V", "V", "V", "V"], "cartesian_positions_angstrom": [[0.219, 9.762, -15.961], [-0.211, 6.848, -15.961], [2.705, 6.43, -15.944], [-2.697, 10.18, -15.944], [-1.018, 1.032, -15.935], [-3.128, 7.27, -15.934], [-3.531, 4.364, -15.928], [-0.614, 3.938, -15.928], [-6.432, 4.778, -15.904], [-6.022, 7.678, -15.903], [1.463, 8.086, -15.268], [-1.456, 8.523, -15.268], [-2.268, 2.691, -15.235], [-1.878, 5.609, -15.235], [-5.18, 3.112, -15.224], [1.034, 5.189, -15.222], [-3.945, 11.828, -15.209], [-4.356, 8.935, -15.208], [-4.771, 6.025, -15.164], [0.625, 2.275, -15.164], [1.676, 9.535, -14.347], [-1.667, 7.074, -14.346], [-2.072, 4.15, -14.327], [-1.213, 9.964, -14.292], [1.221, 6.645, -14.291], [-4.971, 4.556, -14.267], [0.826, 3.745, -14.267], [-4.15, 10.381, -14.258], [0.414, 0.802, -14.255], [-4.56, 7.499, -14.254], [0.003, 8.304, -13.632], [-3.69, 2.885, -13.549], [-0.455, 5.413, -13.546], [2.863, 7.838, -13.531], [-2.855, 8.769, -13.53], [2.479, 5.038, -13.526], [-2.471, 11.57, -13.529], [-3.285, 5.835, -13.467], [-0.861, 2.463, -13.466], [-6.228, 6.227, -13.447], [1.474, 9.341, -12.012], [-1.464, 7.271, -12.01], [-7.941, 4.77, -12.011], [-4.512, 7.685, -12.009], [-4.972, 4.398, -11.987], [0.827, 3.906, -11.982], [-2.071, 4.152, -11.958], [-2.307, 10.234, -10.891], [2.316, 6.382, -10.882], [-6.232, 6.225, -10.218], [-2.138, 2.312, -9.752], [-2.013, 6.001, -9.752], [-4.147, 10.39, -8.86], [0.346, 6.225, -8.768], [-0.344, 10.4, -8.769], [0.085, 2.097, -8.501], [-4.238, 6.22, -8.506], [-4.252, 4.075, -7.236], [-4.121, 8.416, -7.31], [-0.032, -0.099, -7.309], [0.099, 4.243, -7.234], [0.0, 8.313, -7.378], [-6.3, 4.138, -5.897], [2.15, 4.17, -5.897], [2.05, 8.309, -5.956], [-2.076, 4.154, -5.964], [-2.048, 8.308, -5.956], [-2.077, 10.385, -4.323], [-6.231, 6.231, -4.323], [2.077, 6.231, -4.323], [-2.077, 2.077, -4.323], [-2.077, 6.231, -4.323], [-4.154, 2.077, -2.726], [-4.154, 6.231, -2.726], [-4.154, 10.385, -2.726], [0.0, 2.077, -2.726], [0.0, 6.231, -2.726], [-4.154, 4.154, -1.363], [-4.154, 8.308, -1.363], [0.0, 0.0, -1.363], [0.0, 4.154, -1.363], [0.0, 8.308, -1.363], [-6.231, 4.154, 0.0], [2.077, 4.154, 0.0], [2.077, 8.308, 0.0], [-2.077, 4.154, 0.0], [-2.077, 8.308, 0.0], [-2.077, 10.385, 1.597], [-6.231, 6.231, 1.597], [2.077, 6.231, 1.597], [-2.077, 2.077, 1.597], [-2.077, 6.231, 1.597], [-4.154, 2.077, 3.195], [-4.154, 6.231, 3.195], [-4.154, 10.385, 3.195], [0.0, 2.077, 3.195], [0.0, 6.231, 3.195], [-4.154, 4.154, 4.557], [-4.154, 8.308, 4.557], [0.0, 0.0, 4.557], [0.0, 4.154, 4.557], [0.0, 8.308, 4.557], [-6.228, 4.13, 5.984], [2.087, 4.15, 5.87], [2.066, 8.335, 5.94], [-2.086, 4.12, 6.015], [-2.064, 8.271, 5.936], [-2.77, 10.323, 7.396], [2.472, 6.226, 7.388], [-1.2, 2.03, 7.439], [-6.651, 6.267, 7.455], [-2.377, 6.228, 7.573], [-3.605, 6.782, 9.924], [-6.32, 7.152, 9.959], [-3.2, 9.578, 9.982], [2.319, 5.781, 9.975], [-0.658, 6.297, 10.044], [-0.354, 9.249, 10.054], [-3.916, 3.9, 10.087], [2.67, 8.694, 10.108], [-0.952, 3.33, 10.124], [-6.832, 4.218, 10.134], [-2.697, 2.124, 11.693], [1.02, 7.523, 11.693], [0.624, 4.625, 11.696], [-2.255, 5.042, 11.702], [0.206, 1.698, 11.704], [-1.86, 7.926, 11.715], [-1.444, 10.862, 11.723], [-4.755, 8.356, 11.72], [-4.352, 11.257, 11.721], [-5.173, 5.461, 11.733], [-6.435, 7.112, 12.432], [2.286, 5.866, 12.436], [-3.096, 9.602, 12.449], [-3.512, 6.695, 12.456], [-3.933, 3.792, 12.462], [2.699, 8.767, 12.463], [-0.202, 9.185, 12.466], [-1.032, 3.374, 12.47], [-6.844, 4.204, 12.467], [-0.613, 6.279, 12.496], [-4.142, 2.335, 13.385], [-1.243, 1.915, 13.384], [2.492, 7.314, 13.386], [-3.721, 5.245, 13.394], [2.083, 4.411, 13.39], [-6.64, 5.662, 13.392], [-0.407, 7.736, 13.401], [-0.82, 4.824, 13.402], [-2.9, 11.057, 13.399], [-3.311, 8.15, 13.406], [1.253, 8.98, 14.104], [-2.483, 3.578, 14.106], [0.425, 3.162, 14.104], [0.004, 0.256, 14.106], [-5.389, 3.998, 14.108], [-4.563, 9.811, 14.106], [-1.652, 9.399, 14.109], [-4.978, 6.905, 14.109], [0.842, 6.071, 14.112], [-2.068, 6.488, 14.118], [-3.73, 5.243, 15.751], [-3.314, 8.151, 15.753], [2.085, 4.412, 15.75], [-0.821, 4.826, 15.753], [-2.899, 11.059, 15.75], [2.501, 7.32, 15.749], [-0.406, 7.735, 15.753], [-6.638, 5.659, 15.748], [-1.237, 1.919, 15.748], [-4.145, 2.335, 15.749], [-4.977, 6.904, 16.446], [-4.562, 9.812, 16.445], [0.839, 6.072, 16.447], [-2.068, 6.488, 16.449], [0.008, 0.257, 16.445], [1.255, 8.981, 16.446], [-1.653, 9.397, 16.446], [0.423, 3.164, 16.446], [-2.484, 3.58, 16.446], [-5.392, 3.996, 16.446], [-5.184, 5.45, 17.445], [-4.769, 8.358, 17.445], [0.632, 4.618, 17.446], [-2.276, 5.034, 17.446], [-4.354, 11.266, 17.444], [1.048, 7.527, 17.446], [-1.86, 7.943, 17.446], [0.216, 1.711, 17.444], [-2.691, 2.127, 17.444], [-1.445, 10.851, 17.444], [-6.431, 7.112, 18.141], [2.293, 5.866, 18.141], [-0.614, 6.281, 18.142], [-3.522, 6.696, 18.141], [2.709, 8.774, 18.141], [-0.198, 9.19, 18.14], [-3.107, 9.605, 18.139], [-1.03, 3.373, 18.143], [-3.937, 3.789, 18.141], [-6.846, 4.205, 18.14], [-5.184, 5.451, 19.783], [-4.77, 8.358, 19.781], [0.63, 4.619, 19.784], [-2.274, 5.034, 19.784], [-4.354, 11.268, 19.781], [1.048, 7.528, 19.782], [-1.859, 7.942, 19.781], [0.216, 1.714, 19.784], [-2.689, 2.128, 19.784], [-1.443, 10.852, 19.781], [-6.434, 7.112, 20.48], [2.29, 5.866, 20.476], [-0.614, 6.279, 20.48], [-3.522, 6.695, 20.476], [2.709, 8.775, 20.48], [-0.195, 9.189, 20.476], [-3.107, 9.604, 20.47], [-1.03, 3.373, 20.487], [-3.934, 3.788, 20.48], [-6.846, 4.205, 20.476], [-6.64, 5.659, 21.479], [2.082, 4.412, 21.478], [-0.822, 4.826, 21.486], [-3.728, 5.242, 21.479], [2.5, 7.321, 21.475], [-0.405, 7.734, 21.475], [-3.315, 8.15, 21.469], [-1.237, 1.92, 21.486], [-4.141, 2.335, 21.477], [-2.898, 11.059, 21.469], [0.422, 3.168, 22.189], [0.838, 6.074, 22.178], [-2.067, 6.487, 22.174], [-4.979, 6.904, 22.168], [1.257, 8.982, 22.178], [-1.65, 9.396, 22.16], [-4.563, 9.814, 22.16], [-2.481, 3.58, 22.188], [-5.388, 3.998, 22.168], [0.008, 0.261, 22.174]]}, "structure_relaxed_in_r2scan": {"lattice_angstrom": [[4.154, 8.308, 0.0], [-8.308, 4.154, 0.0], [-3.114, 1.301, 39.867]], "species": ["V", "V", "V", "V", "V", "V", "V", "V", "V", "V", "B", "B", "B", "B", "B", "B", "B", "B", "B", "B", "B", "B", "B", "B", "B", "B", "B", "B", "B", "B", "V", "V", "V", "V", "V", "V", "V", "V", "V", "V", "As", "As", "As", "As", "As", "As", "As", "In", "In", "In", "In", "In", "As", "As", "As", "As", "As", "Ga", "Ga", "Ga", "Ga", "Ga", "As", "As", "As", "As", "As", "In", "In", "In", "In", "In", "As", "As", "As", "As", "As", "Ga", "Ga", "Ga", "Ga", "Ga", "As", "As", "As", "As", "As", "In", "In", "In", "In", "In", "As", "As", "As", "As", "As", "Ga", "Ga", "Ga", "Ga", "Ga", "As", "As", "As", "As", "As", "In", "In", "In", "In", "In", "Ga", "Ga", "Ga", "Ga", "As", "As", "As", "As", "As", "As", "V", "V", "V", "V", "V", "V", "V", "V", "V", "V", "B", "B", "B", "B", "B", "B", "B", "B", "B", "B", "B", "B", "B", "B", "B", "B", "B", "B", "B", "B", "V", "V", "V", "V", "V", "V", "V", "V", "V", "V", "V", "V", "V", "V", "V", "V", "V", "V", "V", "V", "B", "B", "B", "B", "B", "B", "B", "B", "B", "B", "B", "B", "B", "B", "B", "B", "B", "B", "B", "B", "V", "V", "V", "V", "V", "V", "V", "V", "V", "V", "V", "V", "V", "V", "V", "V", "V", "V", "V", "V", "B", "B", "B", "B", "B", "B", "B", "B", "B", "B", "B", "B", "B", "B", "B", "B", "B", "B", "B", "B", "V", "V", "V", "V", "V", "V", "V", "V", "V", "V"], "cartesian_positions_angstrom": [[0.216, 9.763, -16.04], [-0.213, 6.852, -16.039], [2.7, 6.432, -16.013], [-2.698, 10.183, -16.014], [-1.021, 1.034, -16.01], [-3.13, 7.273, -16.011], [-3.534, 4.368, -16.012], [-0.617, 3.939, -16.011], [-6.434, 4.781, -15.984], [-6.026, 7.681, -15.984], [1.463, 8.089, -15.333], [-1.461, 8.526, -15.333], [-2.276, 2.697, -15.314], [-1.876, 5.61, -15.315], [-5.181, 3.114, -15.295], [1.029, 5.192, -15.294], [-3.945, 11.83, -15.272], [-4.36, 8.94, -15.273], [-4.777, 6.03, -15.255], [0.626, 2.277, -15.254], [1.674, 9.54, -14.404], [-1.671, 7.076, -14.405], [-2.076, 4.154, -14.397], [-1.211, 9.965, -14.355], [1.214, 6.65, -14.355], [-4.973, 4.562, -14.354], [0.822, 3.745, -14.353], [-4.153, 10.385, -14.317], [0.41, 0.808, -14.338], [-4.561, 7.5, -14.339], [0.001, 8.307, -13.69], [-3.7, 2.896, -13.613], [-0.452, 5.412, -13.613], [2.872, 7.842, -13.581], [-2.87, 8.772, -13.582], [2.474, 5.035, -13.583], [-2.471, 11.581, -13.582], [-3.298, 5.832, -13.561], [-0.853, 2.475, -13.56], [-6.229, 6.23, -13.527], [1.478, 9.334, -12.087], [-1.476, 7.282, -12.086], [-7.933, 4.774, -12.059], [-4.526, 7.689, -12.057], [-5.006, 4.374, -11.995], [0.853, 3.931, -11.998], [-2.077, 4.154, -11.99], [-2.323, 10.255, -10.901], [2.325, 6.362, -10.901], [-6.23, 6.23, -10.181], [-2.121, 2.24, -9.797], [-2.032, 6.069, -9.797], [-4.154, 10.385, -8.855], [0.328, 6.221, -8.772], [-0.328, 10.395, -8.772], [0.072, 2.096, -8.467], [-4.225, 6.211, -8.467], [-4.238, 4.06, -7.233], [-4.121, 8.412, -7.309], [-0.032, -0.104, -7.309], [0.086, 4.247, -7.233], [0.001, 8.308, -7.39], [-6.298, 4.138, -5.897], [2.144, 4.17, -5.897], [2.046, 8.307, -5.952], [-2.077, 4.154, -5.952], [-2.046, 8.309, -5.953], [-2.077, 10.385, -4.323], [-6.231, 6.231, -4.323], [2.077, 6.231, -4.323], [-2.077, 2.077, -4.323], [-2.077, 6.231, -4.323], [-4.154, 2.077, -2.726], [-4.154, 6.231, -2.726], [-4.154, 10.385, -2.726], [0.0, 2.077, -2.726], [0.0, 6.231, -2.726], [-4.154, 4.154, -1.363], [-4.154, 8.308, -1.363], [0.0, 0.0, -1.363], [0.0, 4.154, -1.363], [0.0, 8.308, -1.363], [-6.231, 4.154, 0.0], [2.077, 4.154, 0.0], [2.077, 8.308, 0.0], [-2.077, 4.154, 0.0], [-2.077, 8.308, 0.0], [-2.077, 10.385, 1.597], [-6.231, 6.231, 1.597], [2.077, 6.231, 1.597], [-2.077, 2.077, 1.597], [-2.077, 6.231, 1.597], [-4.154, 2.077, 3.195], [-4.154, 6.231, 3.195], [-4.154, 10.385, 3.195], [0.0, 2.077, 3.195], [0.0, 6.231, 3.195], [-4.154, 4.154, 4.557], [-4.154, 8.308, 4.557], [0.0, 0.0, 4.557], [0.0, 4.154, 4.557], [0.0, 8.308, 4.557], [-6.226, 4.167, 5.968], [2.091, 4.151, 5.854], [2.071, 8.328, 5.947], [-2.088, 4.151, 5.998], [-2.083, 8.284, 5.922], [-2.682, 10.359, 7.439], [2.502, 6.212, 7.43], [-1.209, 2.058, 7.42], [-6.634, 6.287, 7.498], [-2.38, 6.249, 7.608], [-3.634, 6.793, 9.933], [-6.312, 7.139, 9.974], [-3.37, 9.579, 10.035], [2.234, 5.776, 9.981], [-0.605, 6.422, 10.1], [-0.963, 9.482, 9.63], [-3.916, 3.887, 10.12], [2.526, 8.687, 10.144], [-0.946, 3.341, 10.146], [-6.886, 4.25, 10.136], [-2.691, 2.129, 11.732], [1.037, 7.514, 11.782], [0.602, 4.625, 11.754], [-2.251, 5.061, 11.749], [0.191, 1.7, 11.751], [-1.822, 7.97, 11.7], [-1.442, 10.85, 11.716], [-4.793, 8.355, 11.758], [-4.371, 11.298, 11.756], [-5.19, 5.442, 11.763], [-6.446, 7.114, 12.483], [2.282, 5.867, 12.488], [-3.116, 9.609, 12.469], [-3.516, 6.712, 12.47], [-3.938, 3.796, 12.486], [2.706, 8.775, 12.516], [-0.183, 9.185, 12.492], [-1.046, 3.381, 12.511], [-6.852, 4.206, 12.502], [-0.616, 6.288, 12.523], [-4.148, 2.34, 13.431], [-1.25, 1.925, 13.446], [2.495, 7.318, 13.453], [-3.731, 5.254, 13.432], [2.077, 4.413, 13.443], [-6.646, 5.662, 13.443], [-0.416, 7.746, 13.457], [-0.83, 4.832, 13.458], [-2.904, 11.06, 13.433], [-3.314, 8.158, 13.423], [1.251, 8.987, 14.162], [-2.495, 3.59, 14.153], [0.416, 3.168, 14.159], [0.005, 0.263, 14.16], [-5.393, 3.999, 14.147], [-4.564, 9.813, 14.15], [-1.656, 9.404, 14.146], [-4.981, 6.909, 14.149], [0.835, 6.076, 14.164], [-2.074, 6.499, 14.155], [-3.736, 5.248, 15.791], [-3.32, 8.156, 15.788], [2.079, 4.415, 15.793], [-0.831, 4.832, 15.796], [-2.905, 11.063, 15.792], [2.495, 7.325, 15.798], [-0.412, 7.74, 15.797], [-6.643, 5.663, 15.794], [-1.243, 1.926, 15.798], [-4.15, 2.34, 15.793], [-4.981, 6.909, 16.488], [-4.566, 9.816, 16.488], [0.834, 6.078, 16.493], [-2.075, 6.494, 16.49], [0.003, 0.263, 16.492], [1.249, 8.987, 16.494], [-1.658, 9.402, 16.488], [0.418, 3.171, 16.492], [-2.49, 3.587, 16.491], [-5.397, 4.002, 16.488], [-5.189, 5.455, 17.488], [-4.774, 8.363, 17.487], [0.626, 4.624, 17.491], [-2.283, 5.04, 17.491], [-4.359, 11.271, 17.49], [1.042, 7.532, 17.493], [-1.867, 7.949, 17.488], [0.211, 1.716, 17.491], [-2.698, 2.132, 17.491], [-1.452, 10.856, 17.487], [-6.436, 7.117, 18.187], [2.288, 5.87, 18.188], [-0.621, 6.286, 18.188], [-3.529, 6.701, 18.186], [2.703, 8.78, 18.188], [-0.205, 9.195, 18.188], [-3.112, 9.609, 18.186], [-1.036, 3.378, 18.189], [-3.943, 3.793, 18.186], [-6.851, 4.209, 18.186], [-5.189, 5.456, 19.822], [-4.776, 8.363, 19.819], [0.624, 4.624, 19.823], [-2.282, 5.038, 19.824], [-4.36, 11.271, 19.821], [1.042, 7.532, 19.822], [-1.865, 7.947, 19.82], [0.211, 1.718, 19.824], [-2.695, 2.132, 19.824], [-1.45, 10.856, 19.819], [-6.439, 7.118, 20.518], [2.285, 5.872, 20.519], [-0.62, 6.285, 20.522], [-3.527, 6.701, 20.515], [2.702, 8.78, 20.522], [-0.202, 9.192, 20.519], [-3.113, 9.609, 20.511], [-1.035, 3.378, 20.525], [-3.941, 3.793, 20.518], [-6.852, 4.21, 20.516], [-6.645, 5.664, 21.517], [2.078, 4.418, 21.518], [-0.828, 4.832, 21.526], [-3.734, 5.247, 21.517], [2.494, 7.325, 21.52], [-0.411, 7.739, 21.52], [-3.32, 8.156, 21.51], [-1.244, 1.924, 21.526], [-4.149, 2.339, 21.519], [-2.905, 11.063, 21.51], [0.417, 3.172, 22.22], [0.832, 6.081, 22.223], [-2.075, 6.494, 22.215], [-4.984, 6.909, 22.206], [1.25, 8.983, 22.223], [-1.658, 9.4, 22.207], [-4.567, 9.819, 22.207], [-2.488, 3.584, 22.22], [-5.395, 4.001, 22.208], [0.004, 0.263, 22.215]]}}], "notes_on_the_results": {"notes": ["in cells 1, 2 and 3 the two interfaces together are rich in the semiconductor's anions, as the search could choose among a face's endings and add atoms; a real contact with fewer to draw on could have another barrier", "at electron barriers under 0.17 eV the Fermi level is inside r²SCAN's own conduction band, whose electrons may hold the barrier up", "the search could add or remove atoms at the chemical potentials given, as if from a reservoir, and the interface energy includes what that gained; had the two crystals been their only source, with pure elements left over or the alloy's proportions shifted, the same cells would give 2.57 J/m², or less if those elements reacted in turn", "along (001) this ordered alloy is a stack of pure planes, and the search tried only three of each face's four endings, so which parent compound's layer meets the contact, and a surplus of up to a plane, may come from that limit or from only a slight preference", "the calculated gap is 0.2 to 0.4 eV narrower than the measured one"]}, "run_times": ["structure search with the learned potential PET-MAD, 6 runs (125 to 242 atoms): 478 to 882 s each on 16 vCPUs (Intel Xeon).", "r²SCAN relaxation in our DFT code, 3 runs (125 to 242 atoms): 122 to 1,237 s each on 16 vCPUs (AMD EPYC).", "r²SCAN single point in our DFT code (196 atoms): 345 s on 60 vCPUs (AMD EPYC).", "r²SCAN single point in our DFT code (125 atoms): 224 s on 16 vCPUs (AMD EPYC).", "r²SCAN single point in our DFT code (242 atoms): 282 s on 60 vCPUs (AMD EPYC)."]}